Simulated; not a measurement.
{"formula": "La4Pd3Zn", "space_group": "Pmm2", "property": "plasma frequency and Fermi velocity", "method": {"name": "r²SCAN", "program": "The DFT code and BoltzTraP2 26.3.1", "known_error": "In our tests on 28 metals, its plasma frequencies missed the measured ones by 13% in the median and were mostly too high, most of all in the magnets Fe and FeSn, at 1.7 and 2.6 times the measured."}, "notes": ["BoltzTraP2 interpolated the bands from 441 irreducible k-points. The sums over the Fermi surface are at 300 K, without spin–orbit coupling. The plasma frequency is Drude's, unscreened. All electrons are taken to have one mean free path λ, which isn't calculated. Correlations that make electrons heavier are left out."], "values": {"plasma_frequency_eV": 3.31, "rms_fermi_velocity_1e5_m_per_s": 3.83, "resistivity_times_mean_free_path_1e-16_ohm_m2": 18.3, "lowest_plasma_frequency_eV": 2.59, "highest_plasma_frequency_eV": 3.92, "resistivity_times_mean_free_path_along_best_axis_1e-16_ohm_m2": 13.5, "resistivity_times_mean_free_path_along_worst_axis_1e-16_ohm_m2": 28.7}, "structure": {"cell": {"a": 3.989, "b": 4.671, "c": 11.234}, "sites": [["La", "1a", 0, 0, 0], ["La", "1b", 0, 0.5, 0.281], ["La", "1c", 0.5, 0, 0.5065], ["La", "1d", 0.5, 0.5, 0.7677], ["Pd", "1a", 0, 0, 0.7224], ["Pd", "1b", 0, 0.5, 0.5507], ["Pd", "1c", 0.5, 0, 0.2106], ["Zn", "1d", 0.5, 0.5, 0.0661]], "relaxed_in": "r²SCAN", "starting_structure": "a calculated one from the Alexandria database"}, "ground_state": {"method": "r²SCAN", "program": "dft", "energy_above_hull_meV_per_atom": 15, "magnetic_order": "none"}, "notes_on_the_results": {"notes": ["The plasma frequency is 3.92 eV along b, 3.27 along a and 2.59 along c, with a root mean square of 3.31. On their own k-mesh, these sums have 0.75 states per eV and atom at the Fermi level.", "The resistivity times λ is 13.5 × 10⁻¹⁶ Ω m² along b, 18.2 along a and 28.7 along c, with a harmonic mean of 18.3."]}, "run_times": {"this_property": ["r²SCAN single point with band energies (8 atoms, 210 k-points, bands at 72 k-points): 48 s on 4 vCPUs (AMD EPYC).", "r²SCAN single point with band energies, 4 runs (8 atoms, 210 k-points): from 21 s (bands at 180 k-points) to 43 s (bands at 441 k-points) on 16 vCPUs (AMD EPYC), summing to 2.3 min.", "BoltzTraP2, band interpolation and Boltzmann transport, 3 runs (8 atoms): from 3 s (7 bands, 180 irreducible k-points) to 5 s (8 bands, 441 irreducible k-points) on 4 vCPUs (AMD EPYC), summing to 12 s.", "Together these used 41 vCPU-minutes."]}}